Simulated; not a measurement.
{"formula": "Si3As4", "space_group": "P-43m", "property": "piezoelectric response", "method": {"name": "r²SCAN, from the Berry phases and stresses of strained cells, the Born charges and the vibrations at Γ, at 0 K", "program": "dft", "known_error": "In our tests of r²SCAN on three crystals like wurtzite, d₃₃ was 2 to 20% from the measured one, and a soft crystal's coefficients, or those whose electrons' and atoms' parts largely cancel, can be much further off."}, "notes": ["The coefficients are the independent ones of one domain, in Voigt's notation, with x along a and y in the plane of a and b. e is for a held strain, and d for a free crystal. Both change sign in the inverted crystal."], "values": {"largest_longitudinal_e_C_per_m2": 0.27, "largest_longitudinal_d_pC_per_N": 2.3, "largest_shear_d_pC_per_N": 4.1, "size_of_hydrostatic_d_pC_per_N": 0.0, "largest_longitudinal_g_mV_m_per_N": 18.2, "largest_thickness_coupling_k2_percent": 0.4, "largest_shear_thickness_coupling_k2_percent": 0.7, "largest_clamped_film_e31f_C_per_m2": 0.23, "largest_harvesting_figure_GPa": 0.43, "e_C_per_m2": {"e14": 0.23}, "d_pC_per_N": {"d14": 4.1}, "elastic_constants_GPa": {"C11": 111, "C12": 43.5, "C44": 57.7}}, "structure": {"cell": {"a": 5.328}, "sites": [["Si", "3c", 0, 0.5, 0.5], ["As", "4e", 0.224, 0.224, 0.224]], "relaxed_in": "r²SCAN", "starting_structure": "a calculated one from the Materials Project"}, "ground_state": {"method": "r²SCAN", "program": "dft", "energy_above_hull_meV_per_atom": 68, "magnetic_order": "none"}, "notes_on_the_results": {"notes": ["The longitudinal e is largest in size along [111], at +0.27 C/m². Of that, −0.16 comes from the electrons with the atoms held, and +0.43 from the atoms' shifts, to which the vibration at 329 cm⁻¹ (81% Si and 19% As, by kinetic energy) gives +0.34.", "A plate's most nearly longitudinal thickness vibration has a coupling k² of up to 0.4%, with the plate's normal along [111]. Along it, the static permittivity with the cell held is 14.5, and the stiffness against stretching is 143 GPa. A shear thickness vibration's k² is up to 0.7%, with the normal along [110]. Its motion is along (x, y, z) = (0.00, 0.00, 1.00), with an e of 0.23 C/m² in size and a stiffness at zero field of 57.7 GPa. The static permittivity along that normal is 14.5.", "In a film that its substrate holds in the plane, the transverse coefficient e₃₁,f, which is the charge on its faces for a stretch in the plane, is up to 0.23 C/m² in size, with the film's normal along [001]. With that normal, e₃₁,f is −0.23 C/m² for a stretch along (x, y, z) = (0.71, −0.71, 0.00), against +0.23 for one across that. Of the −0.23, +0.14 comes from the electrons with the atoms held, and −0.37 from the atoms' shifts, to which the vibration at 329 cm⁻¹ (81% Si and 19% As, by kinetic energy) gives −0.30. The harvesting figure e₃₁,f²/ε is up to 0.43 GPa, with the normal along [001], where the film's relative permittivity is 14.5.", "In size, the largest longitudinal d is 2.3 pC/N, along [111]. The largest voltage coefficient g of a plate with electrodes on its faces, which is d over the free crystal's permittivity, both along its normal, is 18.2 mV m/N, along [111]. The largest shear coefficient of any cut is 4.1 pC/N in size, with the field along [001], and the shear in the plane normal to the field. The crystal isn't polar, so an equal pressure on all sides gives no polarisation.", "The remaining notes are on the crystal's structure and ground state.", "At its size, the gap in r²SCAN is typically 20 to 40% too narrow, by our tests, and can be under half the real one."]}, "run_times": {"this_property": ["r²SCAN DFPT Γ-point phonons, permittivity and Born charges with their ground state (7 atoms, 256 k-points, 2,048-point k-mesh for the density and further k-points of its own for the field's response): 41 s on 16 vCPUs (Intel Xeon).", "r²SCAN single point with Berry-phase polarisation, 3 runs (7 atoms, 9×9×9 k-mesh): 10 to 31 s each on 4 vCPUs (Intel Xeon), summing to 70 s.", "Together these used 16 vCPU-minutes."]}}